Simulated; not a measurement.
{"formula": "Cu2WSe4", "space_group": "I-42m", "property": "Seebeck coefficient against doping and temperature", "of": {"carriers": "holes"}, "method": {"name": "Boltzmann equation at a constant relaxation time, on HSE06's bands with spin–orbit coupling, as our own script fitted them to its levels and r²SCAN's", "program": "The DFT code and BoltzTraP2 26.3.1", "known_error": "In our only tests with gaps over 1 eV in r²SCAN, on three oxides and TiCoSb, whose gaps reach 2.2 eV, it fell short of all 14 measured coefficients, typically by a third."}, "notes": ["BoltzTraP2 interpolated the bands from 173 k-points that symmetry leaves distinct, and misses further points near the edges by about 3 meV.", "Each mass is that of one parabolic band with as many holes and the same conductivity or Seebeck coefficient.", "The values without an axis are for grains of all orientations side by side.", "While one sign of carrier conducts, the coefficient depends on how the relaxation time changes with energy, and not on its length. The second set of values has scattering in proportion to the density of states, which in doped crystals missed measurements by more, nearly always falling short, and sometimes had the wrong sign.", "Doping only moves the Fermi level in the static crystal's bands, which is crude at 10²¹ per cm³. Phonon drag and polarons are left out, and whether the crystal can be so doped or so heated isn't calculated.", "The remaining notes are on the crystal's structure and ground state.", "r²SCAN+rVV10 puts Cu's and Ag's filled d levels too high, so such a compound's gap is typically 0.6 to 1.1 eV too narrow, and can close."], "caution": "Some of these results are doubtful; see the notes after them.", "structure": {"cell": {"a": 5.517, "c": 10.797}, "sites": [["Cu", "4c", 0, 0.5, 0], ["W", "2a", 0, 0, 0], ["Se", "8i", 0.2433, 0.2433, 0.1305]], "relaxed_in": "r²SCAN+rVV10", "starting_structure": "a calculated one from the Materials Project"}, "values": {"net_doping_per_cm3": [1e+18, 1e+19, 1e+20, 1e+21], "seebeck_coefficient_microvolt_per_K": {"300 K": [537, 342, 171, 64], "600 K": [660, 462, 272, 116], "900 K": [725, 527, 332, 156]}, "seebeck_coefficient_with_scattering_by_density_of_states_microvolt_per_K": {"300 K": [454, 259, 92, 37], "600 K": [569, 372, 187, 58], "900 K": [638, 440, 248, 88]}, "seebeck_coefficient_by_axis_microvolt_per_K": {"a": {"300 K": [553, 358, 184, 62], "600 K": [668, 470, 278, 113], "900 K": [727, 529, 333, 154]}, "c": {"300 K": [488, 292, 116, 82], "600 K": [620, 423, 242, 136], "900 K": [712, 515, 324, 167]}}, "conductivity_over_relaxation_time_1e18_per_ohm_m_s": {"300 K": [0.033, 0.32, 3.0, 25], "600 K": [0.028, 0.27, 2.7, 23], "900 K": [0.024, 0.24, 2.4, 21]}, "conductivity_over_relaxation_time_by_axis_1e18_per_ohm_m_s": {"a": {"300 K": [0.037, 0.37, 3.7, 33], "600 K": [0.034, 0.34, 3.4, 30], "900 K": [0.031, 0.31, 3.0, 27]}, "c": {"300 K": [0.025, 0.24, 1.7, 8.4], "600 K": [0.014, 0.14, 1.2, 9.1], "900 K": [0.011, 0.11, 1.0, 8.8]}}, "undoped_seebeck_coefficient_microvolt_per_K": {"900 K": 578}, "undoped_seebeck_coefficient_with_scattering_by_density_of_states_microvolt_per_K": {"900 K": 910}, "undoped_seebeck_coefficient_by_axis_microvolt_per_K": {"a": {"900 K": 681}, "c": {"900 K": 143}}, "undoped_conductivity_over_relaxation_time_1e18_per_ohm_m_s": {"900 K": 9.4e-05}, "undoped_conductivity_over_relaxation_time_by_axis_1e18_per_ohm_m_s": {"a": {"900 K": 0.00011}, "c": {"900 K": 5.4e-05}}, "undoped_carriers_of_each_sign_per_cm3": {"900 K": 2900000000000000.0}, "fermi_level_below_the_valence_band_top_eV": {"300 K": [-0.09, -0.03, 0.04, 0.19], "600 K": [-0.26, -0.14, -0.01, 0.17], "900 K": [-0.45, -0.27, -0.08, 0.14]}, "conductivity_mass_in_electron_masses": {"300 K": [0.86, 0.87, 0.94, 1.1], "600 K": [1.0, 1.0, 1.1, 1.2], "900 K": [1.2, 1.2, 1.2, 1.3]}, "seebeck_mass_in_electron_masses": {"300 K": [1.4, 1.4, 1.6, 2.2], "600 K": [1.8, 1.8, 1.9, 2.2], "900 K": [2.0, 2.0, 2.0, 2.2]}, "highest_power_factor_over_relaxation_time_1e10_W_per_m_K2_s": {"300 K": 11, "600 K": 32, "900 K": 51}, "doping_at_that_power_factor_per_cm3": {"300 K": 5e+20, "600 K": 8e+20, "900 K": 1e+21}, "seebeck_coefficient_at_that_power_factor_microvolt_per_K": {"300 K": 89, "600 K": 132, "900 K": 156}, "with_a_coefficient_of_at_least_100_microvolt_per_K": {"highest_power_factor_over_relaxation_time_1e10_W_per_m_K2_s": {"300 K": 11}, "doping_at_that_power_factor_per_cm3": {"300 K": 4e+20}, "seebeck_coefficient_at_that_power_factor_microvolt_per_K": {"300 K": 101}}, "gap_of_these_bands_eV": 1.89}, "ground_state": {"method": "r²SCAN+rVV10", "program": "dft", "energy_above_hull_meV_per_atom": 6, "magnetic_order": "none"}, "notes_on_the_results": {"notes": ["The bands are r²SCAN's, corrected by a fit to HSE06's own levels at 36 k-points. Near the edges the fit misses a point that is left out of it by about 6 meV, on average.", "The bands have a gap of 1.89 eV, against a gap of 1.35 eV in r²SCAN with spin–orbit coupling.", "Within 0.3 eV of their top, the valence bands have maxima at the zone-boundary point k = (0.5, 0.5, 0) (2 valleys) and at the zone-boundary point k = (0.5, 0.5, 0) (2 valleys, 0.12 eV lower). Here k is in the reciprocal axes of the conventional cell. Valleys with a barrier of under 15 meV between them count as one.", "The undoped values hang on the gap, and the coefficient above all on the assumption that electrons and holes have the same relaxation time. At 900 K they hold only for a perfect crystal, since a real one's defects can outnumber so few carriers. At 900 K the coefficient can be tens of μV/K off, since the sums count no state over 18 kT from the Fermi level. At 300 and 600 K the gap is too wide for the sums to give them.", "The highest power factor is sought among the dopings of 10¹⁷ to 10²¹ per cm³ that give the coefficient the carriers' own sign, and leave the Fermi level within 0.5 eV of the gap. At 900 K it is still rising at one of those limits. At 300 K its coefficient is under 100 μV/K in size, so the carriers' own conduction of heat would leave a poor thermoelectric."]}, "run_times": {"this_property": ["r²SCAN single point, 2 runs (7 atoms): 7 s (75 k-points) and 15 s (245 k-points) on 4 vCPUs (AMD EPYC).", "r²SCAN single point with band energies, 2 runs (7 atoms, 75 k-points): 13 s (bands at 34 k-points) and 20 s (bands at 63 k-points) on 4 vCPUs (AMD EPYC).", "r²SCAN+SOC single point with band energies, 4 runs (7 atoms, 75 k-points): from 12 s (bands at 25 k-points) to 34 s (bands at 119 k-points) on 16 vCPUs, summing to 75 s.", "r²SCAN+SOC single point with band energies, 2 runs (7 atoms, 75 k-points): 15 s (bands at 5 k-points) and 22 s (bands at 6 k-points) on 4 vCPUs (Intel Xeon 6975P-C).", "Gaussian-process model of a hybrid's correction to the bands, 3 runs: 1 s each on 4 vCPUs (AMD EPYC), summing to 3 s.", "HSE06+SOC single point with band energies, 2 runs (7 atoms, 3×3×3 k-mesh, light settings): 89 s (bands at 12 k-points) and 3.4 min (bands at 18 k-points) on 16 vCPUs.", "BoltzTraP2, band interpolation and Boltzmann transport (7 atoms, 16 bands, 173 irreducible k-points): 5 s on 4 vCPUs (AMD EPYC).", "BoltzTraP2, band interpolation and search for valleys (7 atoms, 16 bands, 173 irreducible k-points): 2 s on 4 vCPUs (AMD EPYC).", "Together these used 1.7 vCPU-hours."]}}